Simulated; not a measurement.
{"formula": "CuMn2V3(PO4)6", "space_group": "P1", "property": "band gap and magnetic moments under pressure", "method": {"name": "r²SCAN+U (U = 1.7 eV on Mn and 1 eV on V), from cells of slightly less and more volume with the shape and atoms relaxed, at 0 K", "program": "dft", "known_error": "In our tests of r²SCAN on nine mostly stiff crystals without moments, the gap's dE/d ln V was on average 1.0 eV from the measured one and its dE/dP 7 meV per GPa, though a soft crystal's error per GPa can be many times that, and those tests say nothing of a magnet's slopes."}, "notes": ["The remaining notes are on the crystal's structure and ground state.", "r²SCAN binds monovalent Cu in oxides too weakly against divalent Cu and the metal, by about 0.1 eV for each Cu atom in our test against measurement. So it makes Cu₂O unstable against CuO and Cu, though the real one is stable.", "r²SCAN+U can choose the wrong magnetic order, or give one to a crystal that really has none.", "With a U, an order of the d orbitals can distort a crystal far more than it really does."], "caution": "Some of these results are doubtful; see the notes after them.", "values": {"gap_slope_with_pressure_meV_per_GPa": null, "gap_slope_with_log_volume_eV": null, "least_direct_gap_slope_with_log_volume_eV": null, "log_moment_slope_with_log_volume": 0.14, "hydrostatic_bulk_modulus_GPa": 129}, "structure": {"cell": {"a": 8.428, "b": 8.435, "c": 8.491, "alpha": 90.81, "beta": 119.24, "gamma": 119.08}, "sites": [["Cu", "1a", 0, 0, 0], ["Mn", "1a", 0.289, 0.8671, 0.1457], ["Mn", "1a", 0.2895, 0.3618, 0.6496], ["V", "1a", 0.0027, 0.5053, 0.5082], ["V", "1a", 0.5822, 0.7205, 0.2928], ["V", "1a", 0.5859, 0.2158, 0.7967], ["P", "1a", 0.0839, 0.9062, 0.6897], ["P", "1a", 0.0948, 0.4042, 0.9081], ["P", "1a", 0.4992, 0.8127, 0.6058], ["P", "1a", 0.5119, 0.3246, 0.4086], ["P", "1a", 0.7932, 0.607, 0.1103], ["P", "1a", 0.7976, 0.1098, 0.1918], ["O", "1a", 0.1026, 0.9079, 0.8778], ["O", "1a", 0.1138, 0.7512, 0.6429], ["O", "1a", 0.1264, 0.2491, 0.9579], ["O", "1a", 0.1265, 0.4389, 0.7426], ["O", "1a", 0.2687, 0.1019, 0.7113], ["O", "1a", 0.2691, 0.6003, 0.0736], ["O", "1a", 0.2949, 0.6181, 0.5622], ["O", "1a", 0.3596, 0.1368, 0.2491], ["O", "1a", 0.4743, 0.3056, 0.5705], ["O", "1a", 0.4803, 0.8117, 0.4147], ["O", "1a", 0.4871, 0.9847, 0.6527], ["O", "1a", 0.4915, 0.4884, 0.3486], ["O", "1a", 0.6138, 0.9418, 0.2025], ["O", "1a", 0.617, 0.4432, 0.9148], ["O", "1a", 0.6641, 0.6698, 0.1423], ["O", "1a", 0.6707, 0.1686, 0.0297], ["O", "1a", 0.6952, 0.8245, 0.7617], ["O", "1a", 0.7489, 0.3822, 0.4952], ["O", "1a", 0.8655, 0.8699, 0.525], ["O", "1a", 0.8689, 0.3614, 0.8495], ["O", "1a", 0.8849, 0.528, 0.2667], ["O", "1a", 0.9335, 0.0613, 0.1654], ["O", "1a", 0.9569, 0.2703, 0.3892], ["O", "1a", 0.9829, 0.7674, 0.1108]], "relaxed_in": "r²SCAN+U (U = 1.7 eV on Mn and 1 eV on V)", "starting_structure": "a calculated one from the Materials Project"}, "ground_state": {"method": "r²SCAN+U", "program": "dft", "energy_above_hull_meV_per_atom": 31, "band_gap_eV": 0.41, "magnetic_order": "antiferromagnetic", "kind_of_order_is_decided_in_this_method": false}, "notes_on_the_results": {"notes": ["With 2% less and more volume (steps of 0.02 in ln V), and the shape and atoms relaxed, in the same magnetic order, the pressure changes by +2.62 and −2.54 GPa, which is a bulk modulus of 129 GPa. Each 1% of volume changes a by 0.31%, b by 0.33% and c by 0.31%, and the angles too.", "The r²SCAN+U gap changes by +5 meV when squeezed and by +25 meV when stretched. Those make no single slope. The squeezed side alone gives a dE/d ln V of −0.23 eV and the stretched side 1.24, and neither counts as a result.", "The least direct gap changes by +3 meV when squeezed and by +23 meV when stretched. Those make no single slope. The squeezed side alone gives a dE/d ln V of −0.14 eV and the stretched side 1.15, and neither counts as a result.", "The integral of the spin density's size, which is 0.40 μB per atom, changes by −0.27% when squeezed and by +0.28% when stretched, so d ln m/d ln V is 0.14.", "The remaining notes are on the crystal's structure and ground state.", "The crystal's relaxation began in space group R3 with 36 atoms in the primitive cell, and didn't keep that symmetry.", "The magnetic order is undecided, since the lowest states are too close to rank with confidence.", "The gap depends on the order: in r²SCAN+U and on the same k-points, another state, with a net moment of 12.0 μB per formula unit, has a gap that is 0.12 eV narrower.", "The crystal has moments on Cu, which has no U, and in our tests on such compounds the gap in r²SCAN+U was typically a third of HSE06's."]}, "run_times": {"this_property": ["r²SCAN+U relaxation in a fixed cell, 11 runs (72 atoms, 60 k-points, spin-polarised): from 6.0 min (8 steps) to 13 min (6 steps) on 16 vCPUs (AMD EPYC), summing to 92 min.", "r²SCAN+U single point with band energies, 3 runs (72 atoms, 60 k-points, bands at 49 k-points, spin-polarised): 4.8 to 6.0 min each on 16 vCPUs (AMD EPYC), summing to 17 min.", "Together these used 29 vCPU-hours."]}}